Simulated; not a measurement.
{"formula": "BaSr2CaNi", "space_group": "P4/mmm", "property": "orbital make-up of the electronic states", "method": {"name": "r²SCAN, with Löwdin's projections of the states", "program": "our DFT code", "known_error": "In our tests on 61 crystals, our DFT code and VASP agreed within 0.05 eV on a centre and 1 point on a share nine times in ten, but another choice of orbitals often changes a share by 10 to 60% of itself, and typically moves a centre by 0.1 eV, or by 0.3 for an early metal's d and 0.7 for a metal's p."}, "notes": ["Our DFT code projects the states on free atoms' orbitals, made orthogonal by Löwdin's method, and our own script averages over energy, so counts and shares are approximate.", "A shell's centre is the mean energy of the middle 80% of its filled states, over all its element's atoms, and its marks are the means around their 10% and 90% points. Its count includes its share of the bonds, so a formally empty shell has one too.", "Energies are from the Fermi level, and states are counted down to −12 eV, or −17 for Ba 5p. A shell may have gaps between its marks, so its centre is a mean and needn't be a level. Weight in a distant band can pull a mark far out, and the centre too.", "Densities of states are of both spins, and are converged to about 5%, except beside narrow peaks and in dips. Those at the Fermi level are averaged over about 0.1 eV, so beside a steep edge they take in its tail.", "The rest of the states lies in shells that aren't named, such as most elements' outer s, or in no orbital, as between the atoms. Most metals' empty p shells aren't projected on, so their neighbours' counts and shares take in part of that weight.", "The empty d shells of Ba, Sr and Ca are projected on for the shares, and not for the counts.", "The d shells of Ba, Sr and Ca are wide enough to take in part of the neighbours' states, so their weight at the Fermi level can be too high.", "These states are calculated without spin–orbit coupling, which would split Ba 5p.", "The remaining notes are on the crystal's structure and ground state.", "r²SCAN can give a metal moments that are too large, or that the real one lacks, and can choose the wrong order."], "structure": {"cell": {"a": 6.035, "c": 5.836}, "sites": [["Ba", "1a", 0, 0, 0], ["Sr", "2e", 0, 0.5, 0.5], ["Ca", "1c", 0.5, 0.5, 0], ["Ni", "1d", 0.5, 0.5, 0.5]], "relaxed_in": "r²SCAN", "starting_structure": "a calculated one from the Alexandria database"}, "values": {"filled_shells": {"Ba 5p": {"electrons_per_atom": 6.0, "centre_eV": -14.86, "lower_mark_eV": -14.9, "upper_mark_eV": -14.8}, "Ni 3d": {"electrons_per_atom": 9.2, "centre_eV": -1.35, "lower_mark_eV": -1.6, "upper_mark_eV": -1.1}}, "states_at_the_fermi_level_per_eV_per_atom": 0.68, "mean_states_per_eV_per_atom_in_ranges_from_the_fermi_level": {"−1.5 to 0 eV": 1.51, "−0.3 to 0 eV": 0.62, "0 to 0.3 eV": 0.66, "0 to 1.5 eV": 1.25}, "shares_at_the_fermi_level_percent": {"Sr 4d": 33, "Ba 5d": 25, "Ca 3d": 10, "Ni 3d": 7, "the rest": 25}, "states_at_the_fermi_level_per_eV_per_atom_of_its_element": {"Ba 5d": 0.87, "Sr 4d": 0.57, "Ca 3d": 0.32, "Ni 3d": 0.23}}, "ground_state": {"method": "r²SCAN", "program": "our DFT code", "energy_above_hull_meV_per_atom": 93, "magnetic_order": "ferromagnetic"}, "notes_on_the_results": {"notes": ["Within 1.5 eV of the Fermi level the density of states, per eV and atom and averaged over about 0.1 eV, is highest (3.65) at −1.15 eV. It stays above half of that from −1.68 to −0.98 eV, which reaches beyond those 1.5 eV. Within 1.5 eV of the Fermi level it is lowest (0.55) at −0.25 eV."]}, "run_times": {"this_property": ["Our DFT code, r²SCAN single point with density of states, 8 runs (5 atoms, 11×11×11 k-mesh for the density of states, spin-polarised): from 21 s (6×6×6 k-mesh) to 42 s (9×9×9 k-mesh) on 16 vCPUs (AMD EPYC), summing to 3.9 min.", "Of these, the runs added for the analysis of the shells (methods run: r²SCAN) used 30 vCPU-minutes.", "Of these, the runs added for the analysis of the Fermi level (methods run: r²SCAN) used 31 vCPU-minutes.", "A calculation may also rest on runs that weren't added for it."]}}